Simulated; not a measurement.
{"formula": "Ba2AgAu3Al4", "space_group": "P-4m2", "property": "electric field gradients and quadrupole couplings", "method": {"name": "r²SCAN", "program": "dft", "known_error": "These runs use's own PAW data, which differ from the ground state's."}, "notes": ["The gradients are for atoms at rest. Vzz is the tensor's principal value of largest size. A coupling is the size of eQVzz/h, for the isotope's tabulated quadrupole moment Q (Stone, IAEA, INDC(NDS)-0833, 2021). A site's number counts its element's sites in the structure's order.", "Spin–orbit coupling is left out, which can move the gradients at and beside Au. In our tests it moved some heavy elements' by next to nothing, and Bi's in Bi₂Se₃ by over half.", "At Ba, Ag, Al1, Al2 and Al3, a coarser mesh of k-points may change the gradient by up to a quarter, or by 0.04 × 10²¹ V/m² where it is small."], "caution": "Some of these results are doubtful; see the notes after them.", "structure": {"cell": {"a": 4.646, "c": 10.575}, "sites": [["Ba", "2g", 0, 0.5, 0.2501], ["Ag", "1a", 0, 0, 0], ["Au", "1b", 0.5, 0.5, 0], ["Au", "2g", 0, 0.5, 0.6236], ["Al", "1c", 0.5, 0.5, 0.5], ["Al", "1d", 0, 0, 0.5], ["Al", "2g", 0, 0.5, 0.8775]], "relaxed_in": "r²SCAN", "starting_structure": "a calculated one from the Alexandria database"}, "values": {"sites": {"Ba": {"Vzz_1e21_V_per_m2": 3.14, "asymmetry": 0.31, "isotope": "137Ba", "quadrupole_coupling_size_MHz": 17.9, "highest_NQR_line_MHz": 9.1}, "Ag": {"Vzz_1e21_V_per_m2": 5.58, "asymmetry": 0.0}, "Au1": {"Vzz_1e21_V_per_m2": 12.5, "asymmetry": 0.0, "Vzz_axis": "along c", "isotope": "197Au", "quadrupole_coupling_size_MHz": 165, "highest_NQR_line_MHz": 82.6}, "Au2": {"Vzz_1e21_V_per_m2": 1.23, "asymmetry": 0.87, "Vzz_axis": "along c (towards a neighbouring Al)", "isotope": "197Au", "quadrupole_coupling_size_MHz": 16.2, "highest_NQR_line_MHz": 9.07}, "Al1": {"Vzz_1e21_V_per_m2": -0.19, "asymmetry": 0.0, "isotope": "27Al", "quadrupole_coupling_size_MHz": 0.666, "highest_NQR_line_MHz": 0.2}, "Al2": {"Vzz_1e21_V_per_m2": -0.27, "asymmetry": 0.0, "isotope": "27Al", "quadrupole_coupling_size_MHz": 0.948, "highest_NQR_line_MHz": 0.284}, "Al3": {"Vzz_1e21_V_per_m2": 0.39, "asymmetry": 0.56, "isotope": "27Al", "quadrupole_coupling_size_MHz": 1.37, "highest_NQR_line_MHz": 0.389}}}, "ground_state": {"method": "r²SCAN", "program": "dft", "energy_above_hull_meV_per_atom": 51, "magnetic_order": "none"}, "notes_on_the_results": {"notes": ["By Löwdin's projections in the DFT code, Au1's d orbitals hold 9.61 electrons, and dxy + dx²−y² − (dxz + dyz)/2 − dz² is −0.01, with z along the axis of Vzz; Au2's d orbitals hold 9.56 electrons, and dxy + dx²−y² − (dxz + dyz)/2 − dz² is −0.02, with z along the axis of Vzz. These counts move charge from anions to cations, so they compare only between sites with like neighbours, and to about 0.03 electron. A positive imbalance makes Vzz more positive, but uneven p orbitals, which aren't counted, often outweigh it.", "The gradient at Au1 and Au2 is less sure than the known error says. Those of linear gold(I) were 11 to 38% too small, and those of square-planar gold(III) up to 1.9 mm/s off, most of all where the measured one is near zero.", "Where the asymmetry is near 1, Vzz's sign and axis say little."]}, "run_times": {"this_property": ["r²SCAN single point with electric field gradients (10 atoms, 1,690 k-points): 3.0 min on 4 vCPUs (Intel Xeon).", "r²SCAN single point with electric field gradients on a coarser k-mesh as a check (10 atoms, 784 k-points): 34 s on 4 vCPUs (Intel Xeon).", "r²SCAN single point (10 atoms, 384 k-points): 26 s on 4 vCPUs (AMD EPYC).", "Together these used 16 vCPU-minutes."]}}